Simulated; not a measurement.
{"formula": "BaCrO4", "space_group": "Pnma", "property": "a calculation that gave no result", "of": "the paramagnet's gap, local moments and mass enhancement, from its d electrons' repulsion", "method": {"name": "DFT+DMFT, starting from the crystal as relaxed in r²SCAN", "program": "Quantum ESPRESSO 7.5", "settings": {"double_counting": "following", "kelvin": 600, "anion_u": true}, "in_general": "Dynamical mean-field theory solves open d shells' density–density repulsion by quantum Monte Carlo, without magnetic order, spin–orbit coupling or correlations between atoms. It starts from DFT, with a fixed U lowering anions' p levels. U is from linear response (±0.5 eV), and J 70% of the atom's. Gaps are mostly within 1 eV of measurement (Fe₂O₃'s is nearly doubled), γ within about threefold. Some Mott insulators stay metallic. Its bands are r²SCAN's, or PBEsol's if that loop fails, lets a d count run away or loses a high spin. In our tests its gaps on r²SCAN's and PBEsol's bands differed by up to about 0.8 eV, either way. On r²SCAN's its γ was lower in 9 of 10 metals, typically by 15%, and so further below measurement in 8. On r²SCAN's bands over a third of the high-spin oxides of Mn, Fe and Co didn't settle, and so got no values. On PBEsol's, the fluoride MnF₂'s gap is 2 to 4 eV too narrow. Quantum ESPRESSO gives the bands and U. TRIQS gives the orbitals and lattice sums, and w2dynamics the Monte Carlo, which TRIQS repeats. Our own scripts run the loop, fit the self-energy, and derive gaps, masses and γ."}, "notes": ["Its times may leave out other runs that it had begun."], "structure": {"cell": {"a": 9.102, "b": 5.534, "c": 7.337}, "sites": [["Ba", "4c", 0.1836, 0.25, 0.1556], ["Cr", "4c", 0.058, 0.25, 0.6939], ["O", "4c", 0.1822, 0.25, 0.5334], ["O", "4c", 0.3907, 0.25, 0.8856], ["O", "8d", 0.0816, 0.0091, 0.8222]], "relaxed_in": "r²SCAN", "starting_structure": "a calculated one from the Materials Project"}, "notes_on_the_results": {"notes": ["In PBEsol without spin, the d shell of Cr has under 0.25 states in the nearest 1.5 eV of the filled bands or of the empty ones. That is this method's cut-off, so it finds no open shell to correlate."]}, "run_times": {"this_calculation": ["Quantum ESPRESSO, PBEsol ground state with its orbital projections (24 atoms): 1.9 min on 16 vCPUs (AMD EPYC)."]}}